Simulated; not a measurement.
{"formula": "Fe6Pd5Pt", "space_group": "Immm", "property": "relaxed structure and formation energy", "method": {"name": "r²SCAN", "program": "dft", "known_error": "On magnetic metals in our tests, it missed measured formation enthalpies by 0.08 eV per atom and volumes by 2% on average. Its competing phases and elements may have used any of our builds. Put on one zero, their energies agreed within 0.13 meV per atom in nine of ten, but about one magnetic run in fifty ended in another state."}, "notes": ["A learned potential took the relaxation's first steps, and DFT finished it. No distortion of lower symmetry was looked for, except any that an order of spins or orbitals brings, so the crystal may be unstable against one.", "The values with spin–orbit coupling rest on a further run, with no atom moved and the spins started along c. All the others leave it out.", "The hull is built from a list of measured and predicted phases of these elements, in the same method. Most of those were relaxed by a learned potential and then loosely by DFT, which in a few left the potential's cell as it was.", "In our tests the cohesive energies of 22 transition metals missed by 0.4 eV per atom on average, and a compound carries its elements' errors in proportion.", "The states at the Fermi level are averaged over about 0.1 eV.", "A label such as Fe1 counts that element's sites, in the structure's order.", "The formation energy is relative to ferromagnetic bcc Fe, fcc Pd (ferromagnetic in r²SCAN, unlike the real metal; the moments lower that metal by about 10 meV per Pd atom) and fcc Pt.", "Our list of phases has no other structure of this formula, so none was compared.", "r²SCAN puts the magnetic metals Cr, Fe and Co too low in energy beside many of their compounds, so one that has been made can seem unstable, most of all where that element is among its competing phases. In our tests, the formation energies of CoSb, Co₂P, Zr₂Co, HfCo₂, FeGe, FeSi and Cr₃Si lay about 0.1 to 0.2 eV per atom above measured ones, but those of Pt's alloys with Cr or Fe (CrPt₃, FePt, FePt₃ and Fe₃Pt) lay about as far below.", "r²SCAN can give a metal moments that are too large, or that the real one lacks, and can choose the wrong order."], "structure": {"cell": {"a": 3.844, "b": 7.446, "c": 11.509}, "sites": [["Fe", "4g", 0, 0.2513, 0], ["Fe", "8l", 0, 0.2493, 0.3338], ["Pd", "2b", 0, 0.5, 0.5], ["Pd", "4i", 0, 0, 0.1657], ["Pd", "4j", 0.5, 0, 0.3313], ["Pt", "2c", 0.5, 0.5, 0]], "relaxed_in": "r²SCAN", "before_relaxation": {"source": "a calculated one from the Alexandria database", "space_group": "Immm", "cell": {"a": 3.856, "b": 7.529, "c": 11.5}, "sites": [["Fe", "4g", 0, 0.2514, 0], ["Fe", "8l", 0, 0.2493, 0.3339], ["Pd", "2b", 0, 0.5, 0.5], ["Pd", "4i", 0, 0, 0.1659], ["Pd", "4j", 0.5, 0, 0.3317], ["Pt", "2c", 0.5, 0.5, 0]]}}, "values": {"formation_energy_eV_per_atom": -0.159, "energy_above_hull_meV_per_atom": 13, "cohesive_energy_eV_per_atom": 4.67, "band_gap_eV": 0.0, "states_at_fermi_level_per_eV_per_atom": 0.61, "unenhanced_sommerfeld_coefficient_mJ_per_K2_per_mol_of_atoms": 1.43, "density_g_per_cm3": 10.71, "volume_Å3_per_atom": 13.73, "magnetic_order": "ferromagnetic", "kind_of_order_is_decided_in_this_method": true, "net_moment_μB_per_formula_unit": 21.0, "formation_energy_with_spin_orbit_eV_per_atom": -0.155, "band_gap_with_spin_orbit_eV": 0.0, "states_at_fermi_level_with_spin_orbit_per_eV_per_atom": 0.62, "dimensions_of_bonding": 3, "is_polar": false, "nearest_neighbours_Å": {"Fe–Pd": 2.66, "Fe–Pt": 2.67}, "neighbours": {"Fe1": "2 Pt at 2.67 Å, 6 Pd (2 at 2.67 and 4 at 2.68 Å) and 4 Fe at 2.71 Å [cuboctahedron]", "Fe2": "7 Pd (1 at 2.66, 3 at 2.67 and 3 at 2.68 Å), 1 Pt at 2.67 Å and 4 Fe (2 at 2.71 and 2 at 2.72 Å) [cuboctahedron]", "Pd1": "8 Fe (4 at 2.67 and 4 at 2.68 Å) and 4 Pd at 2.71 Å [cuboctahedron]", "Pd2": "8 Fe (2 at 2.67 and 6 at 2.68 Å) and 4 Pd at 2.71 Å [cuboctahedron]", "Pd3": "8 Fe (2 at 2.66, 4 at 2.67 and 2 at 2.68 Å), 2 Pd at 2.71 Å and 2 Pt at 2.73 Å [cuboctahedron]", "Pt": "8 Fe at 2.67 Å and 4 Pd at 2.73 Å [cuboctahedron]"}, "shortest_distances_of_other_pairs_Å": {"Pt–Pt": 3.84}, "lowest_mixture_of_other_formulas": [{"formula": "FePd2", "space_group": "I4/mmm", "share_of_atoms": 0.625, "formation_energy_eV_per_atom": -0.161, "structure_is_from": "Alexandria"}, {"formula": "Fe3Pt", "space_group": "Pm-3n", "share_of_atoms": 0.25, "formation_energy_eV_per_atom": -0.207, "structure_is_from": "Alexandria"}, {"formula": "Fe5Pt", "space_group": "Cmmm", "share_of_atoms": 0.125, "formation_energy_eV_per_atom": -0.16, "structure_is_from": "Alexandria"}], "energy_above_that_mixture_meV_per_atom": 13}, "notes_on_the_results": {"notes": ["The Fe₃Pt in the mixture lies 52 meV per atom below a measured form, which is in space group Pm-3m (COD 1523353)."]}, "run_times": {"relaxation_and_ground_state": ["The learned potential PET-OMat, first guess at the structure, which DFT may not use (12 atoms): 7 s on 4 vCPUs (AMD EPYC).", "r²SCAN single point, 7 runs (12 atoms): from 13 s (189 k-points, light settings) to 33 s (189 k-points, spin-polarised, light settings) on 4 vCPUs (AMD EPYC), summing to 2.5 min.", "r²SCAN single point, 18 runs (spin-polarised): from 11 s (12 atoms, 300 k-points, light settings) to 2.1 min (48 atoms, 162 k-points) on 16 vCPUs (AMD EPYC), summing to 10 min.", "r²SCAN relaxation, 5 runs (spin-polarised): from 23 s (24 atoms, 112 k-points, 4 steps) to 2.1 min (48 atoms, 72 k-points, 4 steps) on 16 vCPUs (AMD EPYC), summing to 4.7 min.", "r²SCAN single point with band energies (12 atoms, 540 k-points, bands at 192 k-points, spin-polarised): 39 s on 16 vCPUs (AMD EPYC).", "r²SCAN single point with density of states (12 atoms, 135 k-points, 1,080-point k-mesh for the density of states, spin-polarised): 24 s on 16 vCPUs (AMD EPYC).", "r²SCAN+SOC single point with density of states (12 atoms, 135 k-points, 1,080-point k-mesh for the density of states): 66 s on 16 vCPUs (AMD EPYC).", "Together these used 4.8 vCPU-hours."]}}